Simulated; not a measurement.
{"formula": "Mg4Se3S", "space_group": "Pmn2_1", "property": "dielectric response", "method": {"name": "r²SCAN perturbation theory for the field, and r²SCAN+rVV10 finite displacements for the vibrations, at 0 K", "program": "dft", "known_error": "In our tests against measurements, in r²SCAN, electronic permittivities of main-group and closed-shell compounds were typically 4% too high (65 crystals), and static ones under 20 were 4% off (85, mostly measured at room temperature)."}, "notes": ["The indices and the reflectance, at normal incidence, hold well below the gap and above the vibrations, and the polarisability is by Clausius and Mossotti's relation. A single permittivity is a mean over directions, and the single index and the reflectance follow from the mean electronic permittivity. The principal indices are listed lowest first, and the birefringence is their spread.", "Tensors have x along a and y in the plane of a and b, and a Born tensor is that of the atom at its site's listed position, with a row for each direction of the field. An element's sites are numbered in the structure's order.", "The listed frequencies are harmonic, at Γ and transverse, with each degenerate set given once. Stability away from Γ wasn't calculated.", "The static permittivity is for a cell that keeps its shape, so it leaves out any part from a piezoelectric strain.", "The remaining notes are on the crystal's structure and ground state.", "The gap in r²SCAN+rVV10 is typically 20 to 30% too narrow, by our tests."], "caution": "The crystal's structure or ground state is in some doubt; see the notes after the results.", "values": {"static_permittivity": 6.62, "electronic_permittivity": 4.13, "ionic_permittivity": 2.48, "refractive_index": 2.03, "principal_refractive_indices": [2.025, 2.025, 2.05], "birefringence": 0.025, "reflectance_below_the_gap": 0.116, "electronic_polarisability_Å3_per_formula_unit": 24.5, "static_permittivity_tensor": [[6.44, 0, 0], [0, 6.43, 0], [0, 0, 6.98]], "electronic_permittivity_tensor": [[4.1, 0, 0], [0, 4.1, 0], [0, 0, 4.2]], "born_charges_e": [{"site": "Mg1", "mean": 1.91, "tensor": [[1.88, 0, 0], [0, 1.87, 0.01], [0, 0.01, 1.98]]}, {"site": "Mg2", "mean": 1.89, "tensor": [[1.88, 0, 0], [0, 1.89, 0], [0, 0, 1.88]]}, {"site": "Mg3", "mean": 1.91, "tensor": [[1.88, 0.02, 0.01], [0.01, 1.88, -0.01], [0.01, 0, 1.98]]}, {"site": "Se1", "mean": -1.86, "tensor": [[-1.85, 0, 0], [0, -1.83, -0.03], [0, 0, -1.92]]}, {"site": "Se2", "mean": -1.87, "tensor": [[-1.83, -0.04, 0.02], [0, -1.84, -0.02], [0, 0, -1.92]]}, {"site": "S", "mean": -2.03, "tensor": [[-2.01, 0, 0], [0, -2.0, 0], [0, 0.01, -2.06]]}], "infrared_active_frequencies_cm-1": [63, 86, 87, 94, 95, 99, 117, 118, 120, 128, 145, 179, 189, 190, 197, 201, 266, 266, 266, 269, 277, 277, 277, 281, 290, 291, 291, 301, 311, 322, 326, 328, 330, 330, 337], "permittivity_that_each_adds": [0.0, 0.0, 0.0, 0.0, 0.0, 0.0, 0.0, 0.0, 0.0, 0.0, 0.0, 0.01, 0.02, 0.02, 0.01, 0.0, 0.03, 0.64, 0.0, 0.0, 0.17, 0.0, 0.45, 0.26, 0.01, 0.0, 0.0, 0.11, 0.0, 0.01, 0.25, 0.29, 0.02, 0.01, 0.18], "other_optical_frequencies_cm-1": [58, 66, 84, 114, 168, 265, 274, 278, 298, 342], "highest_polar_longitudinal_frequency_cm-1": 383}, "structure": {"cell": {"a": 8.321, "b": 7.206, "c": 6.701}, "sites": [["Mg", "2a", 0, 0.1542, 0], ["Mg", "2a", 0, 0.8302, 0.4825], ["Mg", "4b", 0.243, 0.6711, 0.0005], ["Se", "2a", 0, 0.1629, 0.6163], ["Se", "4b", 0.2492, 0.3322, 0.1168], ["S", "2a", 0, 0.8315, 0.1164]], "relaxed_in": "r²SCAN+rVV10", "starting_structure": "a calculated one from the Alexandria database"}, "ground_state": {"method": "r²SCAN+rVV10", "program": "dft", "energy_above_hull_meV_per_atom": 29, "magnetic_order": "none"}, "notes_on_the_results": {"notes": ["Of the 2.48 that the ions add to the mean permittivity, 0.64 comes from the vibration at 266 cm⁻¹ (kinetic energy 77% Mg and 23% Se), 0.45 from that at 277 cm⁻¹ (77% Mg and 23% Se) and 0.29 from that at 328 cm⁻¹ (51% Mg and 48% S). The polar vibrations' mean frequency, weighted by what each adds and taken over inverse squares, is 289 cm⁻¹.", "The lowest optical vibration's kinetic energy is 76% Se and 23% Mg, and the highest one's 57% Mg and 43% S.", "The remaining notes are on the crystal's structure and ground state.", "Learned potentials relaxed some other structures of this formula and put them higher, and DFT didn't calculate them, so one may still be lower."]}, "run_times": {"this_property": ["r²SCAN+rVV10 finite-difference Γ-point phonons with their ground state (16 atoms, 24 k-points): 8.2 min on 16 vCPUs (AMD EPYC).", "r²SCAN DFPT permittivity and Born charges with their ground state (16 atoms, 24 k-points, 6×6×6 k-mesh for the field's response in a reduced basis): 2.1 min on 16 vCPUs (AMD EPYC).", "Together these used 2.7 vCPU-hours."]}}